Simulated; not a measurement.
{"material": "amorphous SiO₂/largely crystalline HfO₂ with an oxide layer of 75% B and 25% Pm", "family": "dipole layers between amorphous silica and largely crystalline hafnia", "design": {"dopant": "B", "codopant": "Pm", "share": 25}, "added_cations_1e14_per_cm2": {"B": 5.44, "Pm": 1.81}, "method": "Learned potentials made this structure. NEP89 quenched the two films, and PET-MAD relaxed them, and then, with every mass set to 25 u, melted the middle of the stack at 5000 K, held it at 3200 K for 4.5 ps, cooled it to 1400 K in 9 ps and then to 100 K, and relaxed it. r²SCAN in our DFT code at 500 eV (PAW, Γ point, dipole correction) then relaxed it for up to 12 steps, towards 0.12 eV/Å. Atoms tagged 0 stayed where the potentials put them, and those tagged 2 moved as one body. The undoped stacks' and crystalline oxides' values were calculated beforehand in our DFT code, with the same PAW files. A threshold shift is the vacuum step of a blank, which is the same stack with a layer of HfO₂, less this stack's. The learned potential is poor for open 4f shells, so it melted La in place of Pm, and only the DFT relaxation tells the two apart. There Pm is trivalent, with its 4f electrons held in the core, so their levels are left out of the gap.", "check_against_measurements": "This method missed its check: for six elements, differences between mean shifts were 0.32 V off, where 0.25 was allowed and predicting no change gives 0.44. That supports a large change's direction, and not its size. The other quantities are unchecked. No measured shift was compared for B. No measured shift was compared for Pm.", "limits": "There is no silicon channel, gate metal or fixed charge, and the layer was put at the interface by hand. The potentials have no explicit long-range electrostatics. PET-MAD's energies favour large dipoles more than r²SCAN's do, so it probably exaggerates differences between layers. The slab's free faces can set its gap. The melt's height is fixed by an assumed volume for each oxide, which the added thickness mostly repeats.", "note": "This is one small glass. Its step scatters from glass to glass by 0.6 to 1.2 V, depending on the layer, so only the mean of many is a prediction. A state's shares are as our DFT code divides it among the atoms, and another division would give other shares.", "caution": "Some of these results are doubtful; see the notes after them.", "zero_of_the_shifts": "The blank only adds HfO₂ to HfO₂, which should shift nothing, yet its vacuum step lies 0.26 ± 0.05 V from that of the stack with no layer, for an unknown cause. So the zero of these shifts is unsure by about that much, and those from the blank were mostly more negative than the measured ones.", "threshold_shift_of_all_cells_V": {"mean": -0.311, "standard_error": 0.077, "cells": 128, "mean_from_the_stack_with_no_layer": -0.047}, "r2SCAN": {"vacuum_step_hafnia_less_silica_eV": -0.809, "slab_gap_eV": 4.229, "highest_filled_state_shares": {"O": 0.95, "Si": 0.0, "Hf": 0.04, "Pm": 0.0, "B": 0.01}, "lowest_empty_state_shares": {"O": 0.41, "Si": 0.0, "Hf": 0.58, "Pm": 0.0, "B": 0.0}, "threshold_shift_V": -0.835, "largest_force_left_eV_per_angstrom": 0.119, "dopants": {"B": {"effective_coordination_number": 3.08, "oxygen_bond_angstrom": 1.39, "share_of_its_oxygens_on_Si": 0.06, "share_of_its_oxygens_on_Hf": 0.82}, "Pm": {"effective_coordination_number": 5.89, "oxygen_bond_angstrom": 2.385, "share_of_its_oxygens_on_Si": 0.4, "share_of_its_oxygens_on_Hf": 0.7}}, "Si_O_Si_bridges": 44, "oxygens_on_one_Si": 8, "O_O_bonds": 0}, "structure_from_the_learned_potentials": {"cell_angstrom": [10.5, 10.5, 29.0], "elements": "O Si Si O O Si Si O O Si O O Si O O O O O Si O O O O O O O O O Si O O Si O O O Si Si O O O Si O O O Si O O Si O O Si Si Si O Si O O O O Si O O Si Si Si O Si Si O O O O O O Hf O Hf Hf O O O O Hf Hf O Hf O O O O O O Hf Hf O O Hf Hf O O Hf O O Hf Hf O O O O Hf Hf O O Hf O O Hf O O O O O Hf O O Hf O Hf O Hf O O O O Hf O O O Hf O O O O Hf O Pm B O O B B O O O O O O O O Pm B B B O", "tags": "01110100000101101000111101010101000000001111011110100011100101011101100111221122212122111222121122112212222111121121112212121211122222121122112111111111111111111111", "positions_angstrom": [[0.079, 10.281, 7.781], [5.994, 3.621, 11.495], [6.61, 6.324, 10.262], [1.333, 3.821, 9.966], [1.404, 2.57, 7.577], [6.96, 3.791, 9.011], [5.028, 10.358, 7.145], [2.867, 2.865, 5.467], [10.083, 4.404, 7.8], [9.795, 4.608, 6.189], [2.537, 8.238, 8.549], [8.388, 3.47, 9.723], [1.362, 2.436, 5.955], [9.288, 8.918, 11.982], [4.502, 9.333, 11.298], [9.0, 10.304, 5.622], [5.625, 7.555, 9.814], [5.268, 10.115, 8.724], [1.043, 3.939, 8.377], [8.203, 4.44, 5.838], [7.317, 2.601, 11.86], [6.274, 5.237, 11.471], [2.373, 2.206, 13.136], [8.89, 9.087, 9.308], [4.459, 1.349, 6.841], [0.906, 10.389, 12.484], [0.972, 0.906, 5.565], [1.405, 6.402, 10.258], [0.024, 10.211, 6.143], [1.089, 7.793, 12.877], [4.045, 9.175, 6.612], [2.257, 5.057, 10.584], [6.815, 3.069, 7.621], [0.403, 8.743, 5.622], [2.076, 5.134, 7.982], [9.358, 0.05, 8.833], [3.682, 5.298, 8.204], [0.218, 3.483, 5.428], [10.279, 6.094, 5.739], [7.656, 1.917, 5.502], [4.702, 8.92, 12.883], [0.789, 8.812, 10.364], [7.964, 7.076, 10.722], [5.107, 1.749, 15.426], [0.621, 7.326, 6.362], [3.724, 5.256, 9.834], [2.602, 4.683, 12.105], [5.537, 9.179, 10.066], [6.945, 9.595, 10.815], [2.228, 7.192, 6.151], [0.427, 8.949, 11.96], [4.264, 2.882, 6.313], [7.805, 0.562, 6.367], [8.265, 0.832, 7.912], [8.763, 2.435, 10.903], [5.77, 3.191, 9.952], [6.797, 5.403, 8.929], [6.435, 10.212, 6.362], [4.238, 3.925, 7.57], [2.283, 7.718, 14.013], [4.31, 6.599, 7.45], [3.407, 4.106, 14.607], [3.308, 7.849, 7.16], [3.263, 3.564, 13.116], [1.183, 7.688, 9.263], [9.308, 1.033, 10.184], [7.058, 3.302, 6.05], [8.289, 8.662, 10.752], [3.668, 7.726, 13.199], [5.545, 3.432, 5.433], [0.199, 7.421, 7.946], [4.826, 3.199, 12.526], [9.806, 6.69, 19.591], [6.686, 5.953, 17.555], [4.178, 3.779, 22.046], [0.296, 3.782, 23.52], [8.313, 5.37, 19.038], [1.051, 9.352, 19.569], [5.594, 5.534, 21.563], [3.064, 5.529, 21.758], [2.738, 0.278, 23.568], [6.163, 8.325, 13.359], [6.842, 2.028, 23.146], [1.085, 5.794, 19.541], [8.315, 5.529, 21.758], [6.843, 9.027, 23.146], [0.828, 8.866, 17.763], [9.524, 3.908, 19.994], [9.857, 8.87, 15.462], [7.987, 7.277, 23.57], [5.547, 3.782, 23.518], [5.591, 2.032, 21.561], [0.272, 1.568, 13.228], [1.593, 9.026, 23.148], [4.427, 0.773, 19.824], [4.304, 3.682, 19.897], [1.592, 5.528, 23.149], [4.179, 7.279, 22.047], [6.012, 8.245, 17.577], [0.832, 1.729, 15.188], [1.592, 2.028, 23.146], [0.297, 0.282, 23.52], [9.057, 0.95, 14.061], [9.43, 3.779, 22.046], [9.429, 7.28, 22.046], [0.296, 7.283, 23.522], [0.342, 2.033, 21.563], [4.505, 10.29, 13.7], [9.701, 0.13, 19.888], [8.808, 10.402, 15.953], [5.258, 5.458, 19.168], [3.065, 9.028, 21.758], [1.54, 3.542, 19.358], [10.399, 2.187, 19.314], [7.988, 0.277, 23.569], [7.218, 6.994, 19.805], [6.176, 8.565, 19.531], [7.117, 10.461, 19.716], [2.737, 7.276, 23.571], [3.064, 2.03, 21.757], [9.217, 4.54, 17.486], [8.314, 9.029, 21.758], [2.646, 4.688, 16.39], [2.738, 3.778, 23.572], [1.399, 5.946, 17.55], [9.428, 0.28, 22.045], [1.684, 0.794, 19.323], [6.338, 1.978, 19.571], [5.569, 1.964, 17.736], [4.178, 0.279, 22.045], [5.546, 0.283, 23.519], [0.344, 5.533, 21.564], [8.315, 2.03, 21.756], [5.546, 7.282, 23.522], [0.665, 7.611, 16.24], [0.343, 9.032, 21.562], [0.459, 3.922, 15.99], [2.81, 2.659, 17.043], [6.843, 5.528, 23.148], [5.593, 9.032, 21.563], [1.863, 7.524, 19.931], [4.589, 7.271, 19.898], [7.988, 3.778, 23.571], [3.13, 2.234, 18.992], [7.156, 9.539, 15.102], [6.62, 1.037, 13.787], [6.436, 7.144, 16.883], [9.885, 6.102, 15.841], [8.555, 10.053, 17.851], [9.971, 4.918, 16.448], [6.03, 1.781, 16.458], [7.318, 1.54, 16.056], [6.553, 7.238, 15.49], [2.112, 8.939, 15.085], [10.395, 1.905, 17.3], [9.903, 2.811, 11.947], [6.806, 4.058, 19.484], [4.058, 5.21, 17.608], [8.31, 1.757, 18.936], [3.024, 0.788, 15.256], [8.382, 0.29, 19.023], [6.647, 8.336, 14.689], [0.397, 2.527, 16.228], [2.071, 6.467, 15.036]]}, "structure_after_r2SCAN": {"cell_angstrom": [10.5, 10.5, 29.0], "elements": "O Si Si O O Si Si O O Si O O Si O O O O O Si O O O O O O O O O Si O O Si O O O Si Si O O O Si O O O Si O O Si O O Si Si Si O Si O O O O Si O O Si Si Si O Si Si O O O O O O Hf O Hf Hf O O O O Hf Hf O Hf O O O O O O Hf Hf O O Hf Hf O O Hf O O Hf Hf O O O O Hf Hf O O Hf O O Hf O O O O O Hf O O Hf O Hf O Hf O O O O Hf O O O Hf O O O O Hf O Pm B O O B B O O O O O O O O Pm B B B O", "tags": "01110100000101101000111101010101000000001111011110100011100101011101100111221122212122111222121122112212222111121121112212121211122222121122112111111111111111111111", "positions_angstrom": [[0.079, 10.281, 7.781], [5.949, 3.652, 11.488], [6.556, 6.353, 10.253], [1.327, 3.851, 9.966], [1.404, 2.57, 7.577], [6.889, 3.817, 9.005], [5.028, 10.358, 7.145], [2.867, 2.865, 5.467], [10.083, 4.404, 7.8], [9.795, 4.608, 6.189], [2.537, 8.238, 8.549], [8.316, 3.501, 9.709], [1.362, 2.436, 5.955], [9.281, 8.923, 11.943], [4.486, 9.51, 11.266], [9.0, 10.304, 5.622], [5.55, 7.585, 9.872], [5.268, 10.115, 8.724], [1.043, 3.939, 8.377], [8.203, 4.44, 5.838], [7.254, 2.608, 11.844], [6.241, 5.262, 11.456], [2.357, 2.359, 13.182], [8.9, 9.08, 9.286], [4.459, 1.349, 6.841], [0.784, 10.568, 12.407], [0.972, 0.906, 5.565], [1.374, 6.45, 10.257], [0.024, 10.211, 6.143], [1.136, 8.001, 12.868], [4.045, 9.175, 6.612], [2.23, 5.11, 10.568], [6.815, 3.069, 7.621], [0.403, 8.743, 5.622], [2.076, 5.134, 7.982], [9.358, 0.05, 8.833], [3.682, 5.298, 8.204], [0.218, 3.483, 5.428], [10.279, 6.094, 5.739], [7.656, 1.917, 5.502], [4.7, 9.209, 12.865], [0.8, 8.896, 10.335], [7.929, 7.086, 10.674], [4.978, 1.99, 15.397], [0.621, 7.326, 6.362], [3.707, 5.286, 9.829], [2.58, 4.788, 12.093], [5.521, 9.219, 10.075], [6.952, 9.611, 10.762], [2.228, 7.192, 6.151], [0.406, 9.084, 11.922], [4.264, 2.882, 6.313], [7.805, 0.562, 6.367], [8.265, 0.832, 7.912], [8.706, 2.464, 10.876], [5.703, 3.215, 9.949], [6.705, 5.429, 8.911], [6.435, 10.212, 6.362], [4.238, 3.925, 7.57], [2.318, 7.991, 14.005], [4.31, 6.599, 7.45], [3.372, 4.363, 14.576], [3.308, 7.849, 7.16], [3.247, 3.718, 13.132], [1.169, 7.732, 9.264], [9.271, 1.057, 10.173], [7.058, 3.302, 6.05], [8.275, 8.664, 10.724], [3.725, 7.986, 13.246], [5.545, 3.432, 5.433], [0.199, 7.421, 7.946], [4.8, 3.282, 12.558], [9.673, 7.067, 19.474], [6.547, 6.309, 17.472], [4.049, 4.164, 21.942], [0.167, 4.166, 23.416], [8.196, 5.749, 18.909], [0.926, 9.715, 19.475], [5.465, 5.919, 21.459], [2.935, 5.914, 21.654], [2.609, 0.662, 23.465], [6.194, 8.705, 13.313], [6.713, 2.413, 23.042], [0.95, 6.159, 19.442], [8.186, 5.914, 21.654], [6.714, 9.412, 23.042], [0.738, 9.207, 17.672], [9.423, 4.301, 19.877], [9.816, 9.273, 15.398], [7.858, 7.662, 23.466], [5.418, 4.167, 23.414], [5.462, 2.416, 21.457], [0.191, 1.744, 13.188], [1.464, 9.411, 23.044], [4.312, 1.136, 19.714], [4.184, 4.051, 19.812], [1.464, 5.912, 23.045], [4.051, 7.664, 21.943], [5.805, 8.589, 17.473], [0.732, 1.972, 15.145], [1.464, 2.413, 23.042], [0.168, 0.666, 23.416], [8.939, 1.259, 13.975], [9.301, 4.164, 21.942], [9.3, 7.665, 21.942], [0.167, 7.668, 23.418], [0.213, 2.417, 21.459], [4.451, 10.59, 13.642], [9.573, 0.503, 19.794], [8.791, 10.806, 15.929], [5.138, 5.828, 19.103], [2.936, 9.413, 21.654], [1.424, 3.898, 19.213], [10.278, 2.558, 19.218], [7.859, 0.662, 23.465], [7.074, 7.38, 19.68], [6.034, 8.951, 19.424], [6.991, 10.847, 19.641], [2.608, 7.66, 23.467], [2.935, 2.415, 21.653], [9.11, 4.955, 17.341], [8.185, 9.414, 21.654], [2.536, 5.0, 16.318], [2.61, 4.163, 23.468], [1.254, 6.283, 17.457], [9.299, 0.664, 21.941], [1.56, 1.16, 19.219], [6.238, 2.367, 19.498], [5.45, 2.411, 17.67], [4.049, 0.664, 21.941], [5.417, 0.668, 23.415], [0.215, 5.918, 21.46], [8.186, 2.415, 21.652], [5.417, 7.667, 23.418], [0.594, 7.957, 16.142], [0.214, 9.417, 21.458], [0.365, 4.216, 15.888], [2.66, 2.918, 16.924], [6.714, 5.912, 23.044], [5.464, 9.417, 21.459], [1.73, 7.883, 19.836], [4.46, 7.654, 19.8], [7.86, 4.162, 23.467], [3.027, 2.59, 18.881], [7.143, 9.899, 15.08], [6.517, 1.306, 13.847], [6.306, 7.503, 16.804], [9.861, 6.423, 15.635], [8.425, 10.394, 17.791], [9.898, 5.264, 16.302], [5.904, 2.134, 16.411], [7.2, 1.904, 16.003], [6.528, 7.594, 15.428], [2.1, 9.255, 15.022], [10.207, 2.231, 17.187], [9.861, 2.935, 11.859], [6.7, 4.444, 19.41], [3.91, 5.529, 17.562], [8.196, 2.131, 18.85], [2.935, 1.08, 15.163], [8.256, 0.66, 18.948], [6.648, 8.702, 14.648], [0.295, 2.826, 16.142], [2.085, 6.764, 15.037]]}, "notes_on_the_results": {"known_limit": "Where our DFT code holds a lanthanide's 4f shell in the core, it uses pslibrary's PAW files with an added f projector. That projector was set by agreement with VASP, so a repeat in VASP isn't wholly independent. "}, "run_times": ["melt and quench of 2 cells with the learned potential PET-MAD, 64 runs (164 atoms): 3,337 to 7,454 s each on 4 vCPUs (AMD EPYC).", "r²SCAN relaxation in our DFT code, 128 runs (164 atoms): 127 to 736 s each on 16 vCPUs (AMD EPYC, Intel Xeon).", "HSE06 single point in our DFT code, 4 runs (164 atoms): 388 to 731 s each on 16 vCPUs (AMD EPYC, Intel Xeon)."]}